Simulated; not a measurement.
{"title": "Selective deposition: HfCl₄ [hafnium tetrachloride] on a layer of the inhibitor IiPr [1,3-diisopropylimidazol-2-ylidene] on bare Cu(111)", "layer": {"each_molecule_binds_by": "IiPr → IiPr*", "molecules_in_the_full_cell": 2, "molecules_per_nm2": 1.3, "note": "The layer is taken as given here, whether or not it would form and last at a process's temperature."}, "notation": "A star marks what is bound to the surface, and an inhibitor's group is written as its formula in square brackets.", "series": [{"series": "Selective deposition: HfCl₄ [hafnium tetrachloride] on a layer of IiPr [1,3-diisopropylimidazol-2-ylidene] on each surface", "what_changes": "the surface"}, {"series": "Selective deposition: each precursor on a layer of IiPr [1,3-diisopropylimidazol-2-ylidene] on bare Cu(111)", "what_changes": "the precursor"}, {"series": "Selective deposition: HfCl₄ [hafnium tetrachloride] on a layer of each inhibitor on bare Cu(111)", "what_changes": "the inhibitor"}], "method": {"slab": "The slab was cut from the bulk crystal, with 4 atomic layers. The lowest 2 are held at the bulk's places. Its pattern was then repeated in a wider cell. Learned potentials proposed the layer's packing. For this record DFT relaxed all but the 54 held atoms of the slab's 162 (Cu₁₀₈C₁₈H₃₂N₄), in a periodic cell of 13.08 by 13.08 Å at 120° (1.48 nm²) that is 25 Å high. Those atoms and that height are the full layer's.", "dft": "Plane-wave PAW DFT, with a cutoff of 510 eV (around which the plane waves fade out), a 2×2 mesh of k-points shifted from Γ by 0.5 and 0.5 of a step, Gaussian smearing of 0.2 eV and a dipole correction. Each gas is one molecule in a box, at the same cutoff. Structures were converged on r²SCAN+rVV10's own forces, to 0.05 eV/Å, or at worst 0.1, unless a doubt says otherwise, by our optimiser, in which a learned potential only chooses the next point. Each energy is then a single point with a search for lower electronic states, magnetic ones included. The values in optB88-vdW and rev-vdW-DF2 are such single points on r²SCAN+rVV10's structures, and not those methods' own minima or saddles.", "search": "The structures were proposed by the potential PET-MAD (PET-MAD-S 1.6, learned from r²SCAN without spin), with D3(BJ) added. For binding, the whole precursor was dropped on the layer from up to 32 starts, and the lowest were briefly annealed with the layer. A reaction's own start counts as bound too, unless the potential's way in to it has a hump that would hinder it. A lower start behind such a hump is noted, or listed as a reaction if it binds by over 1.8 eV. Each search's energies count from the lowest, in DFT, of a few forms of the layer alone, among them any lower one that it had itself made. These reactions were searched, unless a note says otherwise: the sort that is fastest on the clean face and up to two others, at the roomiest places that the layer leaves, and the likeliest of a few sorts of attack on the inhibitor. For each, the precursor was lowered into the layer from up to 32 starts, held with its bonds half made, and annealed. The lowest structures were climbed to saddles, or scanned along those bonds. Where the top was low, the precursor was also drawn back out by stages, to look for a higher point on its way in. DFT then converged the best path's top and its products, but didn't follow the path between them. A saddle has a negative curvature in DFT along the reacting bonds, and may have soft unstable motions besides. Where none was reached, the top is a structure that springs held, without the springs' energy, which can lie above or below the true saddle. Where the way in has a top too, the values are for the one whose free energy at 500 K is estimated to be higher, and each rate takes whichever is higher by its own method and temperature. A second learned potential also annealed some of the best structures, and its structure is used where DFT found that clearly lower. A lower pose or path, or another reaction altogether, may exist.", "states": "All of these are r²SCAN+rVV10's, unless a key names another method. An atom's number is its place in the cell, and a bonded neighbour is any atom within about 1.3 times the sum of the covalent radii, which at a saddle can be a mere contact. Energies count from the surface before the step, with any arriving gas far away. The dipole is the whole cell's, and is positive where its positive end is on top. The room above a site is the mean distance to the inhibitors' nearest heavy atom from points 1.5, 3 and 4.5 Å above it, each counted up to 6 Å. Positions are those of the precursor and the atoms that hold it, with the vacuum along +z.", "rates": "Rates are by transition-state theory, from each named method's energies on r²SCAN+rVV10's structures, with a value for each temperature. The spread is the range of the methods' logarithms. rev-vdW-DF2 and optB88-vdW are close kin, so their agreement shows little. Gases are ideal, with their translation, rigid rotation, symmetry number and spin. Vibrations from the clean face are r²SCAN+rVV10's harmonic ones for the same sort of state without the inhibitor, so they leave out any entropy that crowding takes. Estimated vibrations come from a rule of ours, which turns a gas's rigid motions into soft vibrations and is fitted to calculated ones, so their prefactors are only typical ones. On 919 calculated states, most of them outside that fit, it misses the free energy's thermal part by 12% on average (about 13-fold in a rate at 280 °C), and by far more with bulky ligands, so it's shifted to match a like calculated state where there is one. Every site is taken to cover 0.2 nm², to match the calculated one, to ignore its neighbours and to trap each molecule that strikes it while it's empty. Desorption follows from that by detailed balance. “At once” marks a constant over kT/h, about 10¹³ s⁻¹, where this theory fails and no spread is given. A reaction's rate is how fast an unreacted site is converted for good, if that were its only reaction. A product can fall back until its by-product leaves, or until a further step uses it up, which is assumed to take a second. Only the time that a site spends unreacted is counted, so a rate can exceed that step's. The rate includes the wait for a molecule, so it can't exceed the collisions, and methods that all reach that limit may still differ on the barrier. Tunnelling, other conformers and a weakly bound molecule's free gliding are left out, so the spread isn't the whole error. These are single steps on an ideal face, and not rates of growth. An unbonded top on the way in has a loose molecule's estimate, plus 0.14 eV at 500 K, which is the mean excess of six such tops' own vibrations on oxides."}, "known_errors": ["This method's transition states missed our check against measurements: r²SCAN+rVV10 put 18 of 19, mostly of small molecules on silicon and metals, lower against the gas than experiments do, and was off by 0.38 eV on average (76% of their mean size, or 3.7 decades in a rate at 250 °C), and rev-vdW-DF2 by 0.30 eV (59%). A second check judged r²SCAN+rVV10's mean errors by pass marks that we fixed beforehand. Its measurements are mostly of small molecules, and its desorptions mostly of weakly bound ones, near 200 K. The 55 free-energy barriers to desorption from metals were 22% off, mostly too high, which passes, but is no better than guessing one value for all (rev-vdW-DF2 was 30% off, mostly too low, and misses). Without Au and Ag r²SCAN+rVV10's error is 32%, which would miss. The 31 on bare oxides and graphite were 18% off, which passes (rev-vdW-DF2 was 29% off, and misses). The 20 prefactors of desorption were 1.5 decades off, mostly too high, which only just passes, but is no better than guessing one value for all. The 16 free-energy barriers to a first reaction on metals were 26% off, mostly too low, which misses (rev-vdW-DF2 was 26% off, mostly too low, and misses). The 14 free-energy barriers to a layer's decomposition on metals were 51% off, mostly too high, which misses, and is no better than guessing one value for all (rev-vdW-DF2 was 50% off, and misses). The worst was four times too high, in a perfect layer that left its fragments no free site, and 3 more layers gave no value. The 10 chances that a precursor reacts at a collision were 4.2 decades off, too high in 8, which misses, and is no better than guessing one value for all (rev-vdW-DF2 was 4.0 decades off, too high in 8, and misses). About half of those references are our estimates from the dose that saturates a face, whereas the calculation is for its best site. The 12 chances that H₂ or CH₄ reacts at a collision with a metal were 1.6 decades off, too high in 12, which passes (rev-vdW-DF2 was 1.0 decades off, too high in 10, and passes). The 43 full layers' densities were 27% off, which misses. On metals the outcome was right for 42 of 43 molecules that react on heating, and 18 of 27 that leave whole, which misses. Another 5 of its slowest cases hadn't ended. No rate was checked for a precursor of Mo, Ru or Hf, on a native oxide, or for any precursor on a layer.", "The layer is one packing in a small periodic cell, on an ideal slab, and a missing molecule repeats in every cell. A real layer has a range of gaps, and boundaries and dirt, and can spread aside to make room. A co-reactant can also change it, as by hydrolysing a silane's remaining ligands. So these numbers don't say whether a real film grows. No barrier in a layer has been checked against a measurement.", "Forty cases on layers were searched again, from another seed and with twice the effort. In r²SCAN+rVV10, 76 bound states moved by 0.06 eV on average (5% of the binding), and three were lower by 0.2 to 0.9 eV. 126 reactions' tops moved by 0.15 eV (13% of their mean distance from the gas's level): 12 were lower by 0.2 to 1.3 eV, and 14 higher by 0.2 to 1.0. So the fastest rate at 250 °C moved over a hundredfold on 17 of 75 faces. Both searches share their potentials and their rules for sites, and can miss the same path.", "Outside the rates, energies are electronic ones, extrapolated to no smearing, with no zero-point, thermal or entropy terms and no spin–orbit coupling. They hold for this slab and coverage, and the slab's size wasn't varied for this case.", "These are calculated steps on ideal slabs, and no forecast of whether or where a film grows, even where the methods agree. A rule that we built on such steps called 22 of 50 published cases of selective deposition rightly (44%), where always saying “no selectivity” gets 25."], "on_the_full_layer": {"the_layer_alone": {"room_above_the_roomiest_site_Å": 3.7, "work_function_eV": 2.71, "dipole_e_Å": 1.85}, "binding": {"doubts": ["Some of these results are doubtful; see the notes after them."], "value": {"quantity": "adsorption energy of the whole precursor, which is negative where it binds", "eV": {"r²SCAN+rVV10": -0.55, "optB88-vdW": -0.68, "rev-vdW-DF2": -0.46}, "agreement": "The slab's 3 methods with dispersion agree on the sign, and span 0.22 eV, or 40% of r²SCAN+rVV10's value."}, "held_by": "no bond or hydrogen bond, going by distances", "shortest_distances_Å": {"its Hf to an inhibitor's H": 3.17}, "height_of_its_Hf_above_the_undisturbed_layer's_highest_heavy_atom_Å": 0.9, "bader_charge_of_the_bound_molecule_e": -0.03, "notes_on_the_results": {"doubts": ["The whole precursor also has a lower state between the inhibitors. In r²SCAN+rVV10 it lies at -0.97 eV from the gas, and a held structure on that way in at -0.29. The rates don't wait in it, and so may be too high where it's cool."]}}, "reactions": [{"sort": "scission of its Hf–Cl bond", "equation": "HfCl₄ → HfCl₃* + Cl*"}], "not_searched": ["No attack on the inhibitor was searched, since none of the usual sorts suits it and this precursor."], "rates": {"celsius": [150, 250, 350], "gas_pressure_Pa": 10, "log10_collisions_with_a_site_per_second": [4.2, 4.1, 4.1], "the_whole_molecule": {"vibrations": "estimated", "entropy_of_adsorption_J_per_mol_K_at_250_C_and_1_bar": -164, "desorption": {"log10_prefactor_per_second_at_250_C": 16.5, "arrhenius_activation_energy_eV_at_250_C": {"r²SCAN+rVV10": 0.44, "optB88-vdW": 0.56}, "log10_rate_constant_per_second": {"r²SCAN+rVV10": [11.2, 12.3, 12.9], "rev-vdW-DF2": [12.3, "at once", "at once"], "optB88-vdW": [9.7, 11.0, 11.9], "spread": [2.6, null, null]}}, "log10_share_of_sites_taken_if_it_did_not_react": {"r²SCAN+rVV10": [-7.1, -8.2, -8.9], "rev-vdW-DF2": [-8.2, -9.0, -9.6], "optB88-vdW": [-5.6, -6.9, -7.8], "spread": [2.6, 2.1, 1.8]}}, "reactions": [{"equation": "HfCl₄ → HfCl₃* + Cl*"}]}}, "on_the_layer_with_one_molecule_missing": {"the_layer_alone": {"room_above_the_roomiest_site_Å": 5.2, "work_function_eV": 3.52, "dipole_e_Å": 1.18}, "binding": {"value": {"quantity": "adsorption energy of the whole precursor, which is negative where it binds", "eV": {"r²SCAN+rVV10": -1.58, "optB88-vdW": -1.25, "rev-vdW-DF2": -1.11}, "agreement": "The slab's 3 methods with dispersion agree on the sign, and span 0.47 eV, or 30% of r²SCAN+rVV10's value."}, "held_by": "bonding of its Hf to the face's Cu and bonding of its Cl to the face's Cu", "shortest_distances_Å": {"its Cl to the face's Cu": 2.4, "its Hf to the face's Cu": 2.72}, "height_of_its_Hf_above_the_undisturbed_layer's_highest_heavy_atom_Å": -2.2, "bader_charge_of_the_bound_molecule_e": -0.35}, "reactions": [{"sort": "scission of its Hf–Cl bond", "equation": "HfCl₄ → HfCl₃* + Cl*", "outcome": "DFT converged a saddle, which in the learned potential leads from the whole precursor to the products. On the way in between the inhibitors, the potential found no hump that lay above both its own top of the reaction and a level 1.1 eV under the gas.", "values": [{"quantity": "energy of the saddle, from the layer and the gas apart", "eV": {"r²SCAN+rVV10": -1.39, "optB88-vdW": -1.05, "rev-vdW-DF2": -0.92}, "agreement": "The slab's 3 methods with dispersion agree on the sign, and span 0.47 eV, or 34% of r²SCAN+rVV10's value."}, {"quantity": "barrier, from the bound precursor to the saddle", "eV": {"r²SCAN+rVV10": 0.19, "optB88-vdW": 0.2, "rev-vdW-DF2": 0.19}, "agreement": "The slab's 3 methods with dispersion span 0.01 eV, or 5% of r²SCAN+rVV10's value."}, {"quantity": "that top less the same reaction's on the clean face, each from its own reactants apart, in its own cell and at its own best site, which needn't be the same one", "eV": {"r²SCAN+rVV10": -0.27, "optB88-vdW": -0.34, "rev-vdW-DF2": -0.28}, "agreement": "The slab's 3 methods with dispersion agree on the sign, and span 0.07 eV, or 26% of r²SCAN+rVV10's value."}, {"quantity": "reaction energy with all the products on the surface, from the layer and the gas apart", "eV": {"r²SCAN+rVV10": -1.49, "optB88-vdW": -1.13, "rev-vdW-DF2": -1.0}, "agreement": "The slab's 3 methods with dispersion agree on the sign, and span 0.49 eV, or 33% of r²SCAN+rVV10's value."}], "states": [{"state": "the reaction's top", "energy_eV": -1.39, "lengths_Å": {"Hf136–Cl138": 3.07, "Cl138–Cu108": 2.37}, "height_of_its_Hf_above_the_undisturbed_layer's_highest_heavy_atom_Å": -2.2, "bonded_neighbours_Å": {"Cu108": "Cl138 2.37, 9 Cu at 2.46 to 2.61, Hf136 2.91", "Hf136": "Cl140 2.34, Cl137 2.35, Cl139 2.35, Cl138 3.07, Cu99 2.69, Cu95 2.84, Cu108 2.91", "Cl138": "Cu108 2.37, Cu107 2.46, Cu106 2.54, Hf136 3.07"}, "bader_charges_e": {"Cu108": 0.02, "Hf136": 2.19, "Cl138": -0.6}, "work_function_eV": 4.03, "dipole_e_Å": 0.76}, {"state": "the products on the surface", "energy_eV": -1.49, "lengths_Å": {"Hf136–Cl138": 4.6, "Cl138–Cu108": 2.39}, "height_of_its_Hf_above_the_undisturbed_layer's_highest_heavy_atom_Å": -2.2, "bonded_neighbours_Å": {"Cu108": "Cl138 2.39, 9 Cu at 2.48 to 2.62", "Hf136": "Cl139 2.33, Cl140 2.34, Cl137 2.34, Cu99 2.63, Cu100 2.78, Cu95 3.11, Cu82 3.23", "Cl138": "Cu107 2.36, Cu106 2.37, Cu108 2.39"}, "bader_charges_e": {"Cu108": 0.14, "Hf136": 2.16, "Cl138": -0.57}, "work_function_eV": 4.0, "dipole_e_Å": 0.79}], "positions_Å": {"the reaction's top": "Cu95 9.44 8.79 12.13; Cu99 9.44 6.28 12.07; Cu106 5.07 8.82 12.18; Cu107 5.06 6.24 12.19; Cu108 7.32 7.54 12.17; Hf136 9.02 7.30 14.52; Cl137 8.32 5.30 15.54; Cl138 5.98 7.45 14.12; Cl139 11.28 7.22 15.16; Cl140 8.46 9.27 15.66"}}], "not_searched": ["No further reaction was searched, since in the learned potential the precursor reacts freely with the face itself."], "rates": {"celsius": [150, 250, 350], "gas_pressure_Pa": 10, "log10_collisions_with_a_site_per_second": [4.2, 4.1, 4.1], "the_whole_molecule": {"vibrations": "estimated", "entropy_of_adsorption_J_per_mol_K_at_250_C_and_1_bar": -171, "desorption": {"log10_prefactor_per_second_at_250_C": 16.8, "arrhenius_activation_energy_eV_at_250_C": {"r²SCAN+rVV10": 1.52, "rev-vdW-DF2": 1.05, "optB88-vdW": 1.19}, "log10_rate_constant_per_second": {"r²SCAN+rVV10": [-1.2, 2.2, 4.6], "rev-vdW-DF2": [4.4, 6.8, 8.4], "optB88-vdW": [2.7, 5.4, 7.2], "spread": [5.6, 4.6, 3.8]}}, "log10_share_of_sites_taken_if_it_did_not_react": {"r²SCAN+rVV10": [0.0, 0.0, -0.6], "rev-vdW-DF2": [-0.4, -2.7, -4.3], "optB88-vdW": [0.0, -1.3, -3.2], "spread": [0.4, 2.7, 3.7]}}, "reactions": [{"equation": "HfCl₄ → HfCl₃* + Cl*", "note": "By r²SCAN+rVV10 at 150 °C its product mostly falls back, so its rate rests on the assumed further step, and would be higher if that is quicker, as when its parts move apart on the metal or one of them desorbs.", "vibrations": "from the clean face and estimated", "over_its_transition_state_from_the_bound_molecule": {"log10_prefactor_per_second_at_250_C": 13.1, "arrhenius_activation_energy_eV_at_250_C": {"r²SCAN+rVV10": 0.24, "rev-vdW-DF2": 0.23, "optB88-vdW": 0.25}, "log10_rate_constant_per_second": {"r²SCAN+rVV10": [10.3, 10.8, 11.2], "rev-vdW-DF2": [10.3, 10.9, 11.2], "optB88-vdW": [10.2, 10.7, 11.1], "spread": [0.1, 0.2, 0.1]}}, "log10_reverse_rate_constant_per_second": {"r²SCAN+rVV10": [11.0, 11.2, 11.4], "rev-vdW-DF2": [11.2, 11.4, 11.6], "optB88-vdW": [11.3, 11.5, 11.6], "spread": [0.3, 0.3, 0.2]}, "log10_rate_of_first_reaching_its_product_per_site_per_second": {"r²SCAN+rVV10": [4.2, 4.1, 4.1], "rev-vdW-DF2": [4.2, 4.1, 4.1], "optB88-vdW": [4.2, 4.1, 4.1], "spread": [0.0, 0.0, 0.0]}, "log10_rate_per_site_per_second": {"r²SCAN+rVV10": [-0.7, -0.4, -0.8], "rev-vdW-DF2": [-1.3, -3.2, -4.6], "optB88-vdW": [-1.1, -2.1, -3.6], "spread": [0.6, 2.8, 3.8]}}]}}, "run_times": ["annealing of the layer with the learned potential PET-MAD and D3(BJ), 2 runs (135 to 162 atoms): 355 to 505 s each on 16 vCPUs (AMD EPYC, Intel Xeon).", "search for the precursor's poses on the layer with the learned potential PET-MAD and D3(BJ), 2 runs (140 to 167 atoms): 725 to 1,184 s each on 16 vCPUs (AMD EPYC, Intel Xeon).", "search for the precursor's reaction in the layer with the learned potential PET-MAD and D3(BJ), 2 runs (140 to 167 atoms): 2,126 to 6,271 s each on 16 vCPUs (AMD EPYC, Intel Xeon).", "r²SCAN+rVV10 relaxation of a molecule in the DFT code, with the learned potential PET-MAD choosing the steps (5 atoms): 25 s on 8 vCPUs (AMD EPYC).", "r²SCAN+rVV10 single point of a molecule in the DFT code, with a search for lower electronic states (5 atoms): 30 s on 8 vCPUs (AMD EPYC).", "r²SCAN+rVV10 relaxation, with the learned potential PET-MAD choosing the steps, 11 runs (135 to 167 atoms): 96 to 1,088 s each on 16 vCPUs (AMD EPYC, Intel Xeon).", "anneals by molecular dynamics, and relaxations with a learned potential, and not DFT, 6 runs (140 to 167 atoms): 123 to 187 s each on one shared H100.", "r²SCAN+rVV10 single point, with a search for lower electronic states, 10 runs (135 to 167 atoms): 1,092 to 6,062 s each on 16 vCPUs (AMD EPYC, Intel Xeon).", "r²SCAN+rVV10 held relaxation, with the learned potential PET-MAD choosing the steps (167 atoms): 621 s on 16 vCPUs (AMD EPYC).", "r²SCAN+rVV10 search for a saddle in the DFT code, with the learned potential PET-MAD choosing the steps, 4 runs (140 to 167 atoms): 399 to 559 s each on 16 vCPUs (AMD EPYC, Intel Xeon).", "rev-vdW-DF2 single point, with a search for lower electronic states, 10 runs (135 to 167 atoms): 718 to 2,196 s each on 16 vCPUs (AMD EPYC, Intel Xeon).", "optB88-vdW single point, with a search for lower electronic states, 10 runs (135 to 167 atoms): 689 to 1,562 s each on 16 vCPUs (AMD EPYC, Intel Xeon).", "rev-vdW-DF2 single point of a molecule in the DFT code, with a search for lower electronic states (5 atoms): 24 s on 8 vCPUs (AMD EPYC).", "optB88-vdW single point of a molecule in the DFT code, with a search for lower electronic states (5 atoms): 24 s on 8 vCPUs (AMD EPYC)."]}